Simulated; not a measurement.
{"material": "amorphous SiO₂/largely crystalline HfO₂ with an oxide layer of 75% Tc and 25% Na", "family": "dipole layers between amorphous silica and largely crystalline hafnia", "design": {"dopant": "Na", "codopant": "Tc", "share": 75}, "added_cations_1e14_per_cm2": {"Na": 1.81, "Tc": 5.44}, "method": "Learned potentials made this structure. NEP89 quenched the two films, and PET-MAD relaxed them, and then, with every mass set to 25 u, melted the middle of the stack at 5000 K, held it at 3200 K for 4.5 ps, cooled it to 1400 K in 9 ps and then to 100 K, and relaxed it. r²SCAN at 500 eV (PAW, Γ point, dipole correction) then relaxed it for up to 12 steps, towards 0.12 eV/Å. Atoms tagged 0 stayed where the potentials put them, and those tagged 2 moved as one body. The undoped stacks' and crystalline oxides' values were calculated beforehand in the DFT code, with the same PAW files. A threshold shift is the vacuum step of a blank, which is the same stack with a layer of HfO₂, less this stack's. In trials with Tc alone, no chain of bonds joined the silica to the hafnia in 8 of 11 cells. The shift of such a cell is that of two separate faces with the oxide between them, and not of a bonded gate stack.", "check_against_measurements": "This method missed its check: for six elements, differences between mean shifts were 0.32 V off, where 0.25 was allowed and predicting no change gives 0.44. That supports a large change's direction, and not its size. The other quantities are unchecked. No measured shift was compared for Na. No measured shift was compared for Tc.", "limits": "There is no silicon channel, gate metal or fixed charge, and the layer was put at the interface by hand. The potentials have no explicit long-range electrostatics. PET-MAD's energies favour large dipoles more than r²SCAN's do, so it probably exaggerates differences between layers. The slab's free faces can set its gap. The melt's height is fixed by an assumed volume for each oxide, which the added thickness mostly repeats.", "note": "This is one small glass. Its step scatters from glass to glass by 0.6 to 1.2 V, depending on the layer, so only the mean of many is a prediction. A state's shares are as the DFT code divides it among the atoms, and another division would give other shares.", "zero_of_the_shifts": "The blank only adds HfO₂ to HfO₂, which should shift nothing, yet its vacuum step lies 0.26 ± 0.05 V from that of the stack with no layer, for an unknown cause. So the zero of these shifts is unsure by about that much, and those from the blank were mostly more negative than the measured ones.", "left_out_of_the_mean_because": "the gap was under 0.2 eV", "r2SCAN": {"vacuum_step_hafnia_less_silica_eV": -2.734, "slab_gap_eV": 0.013, "highest_filled_state_shares": {"O": 0.96, "Si": 0.04, "Hf": 0.0, "Na": 0.0, "Tc": 0.0}, "lowest_empty_state_shares": {"O": 0.41, "Si": 0.0, "Hf": 0.03, "Na": 0.01, "Tc": 0.54}, "threshold_shift_V": 1.044, "largest_force_left_eV_per_angstrom": 0.742, "dopants": {"Na": {"effective_coordination_number": 5.14, "oxygen_bond_angstrom": 2.412, "share_of_its_oxygens_on_Si": 0.0, "share_of_its_oxygens_on_Hf": 0.73}, "Tc": {"effective_coordination_number": 3.92, "oxygen_bond_angstrom": 1.745, "share_of_its_oxygens_on_Si": 0.0, "share_of_its_oxygens_on_Hf": 0.57}}, "Si_O_Si_bridges": 47, "oxygens_on_one_Si": 2, "O_O_bonds": 0}, "structure_from_the_learned_potentials": {"cell_angstrom": [10.5, 10.5, 31.0], "elements": "O O O O O O O O O Si O O Si Si O Si Si Si O O O O O O O Si O O O O O Si O O O O O O O O O O Si Si Si O Si O O O Si O O O Si Si O O Si Si Si O Si O Si Si O O Si O Si Si O Hf O O O O O O O Hf Hf O O O Hf Hf O Hf O O O Hf Hf O Hf O O O Hf O O O O O O Hf O O O O Hf O O Hf O Hf Hf O O O O Hf O Hf O O O O O Hf O Hf Hf O Hf Hf O Hf O Hf O O O O O O O O O O O O O Na Tc O Tc O Tc O Tc Tc Tc O O Na O O O O O O", "tags": "100100010010101110101101110110001101111000110010000000101110111110110000222121121221112121122211111112121211212221111122122112111222221221222122111111111111111111111111111111", "positions_angstrom": [[2.251, 2.37, 10.199], [7.977, 2.748, 6.724], [0.426, 9.484, 7.306], [2.878, 9.27, 12.531], [2.584, 2.646, 5.596], [4.185, 0.449, 6.058], [9.515, 9.741, 5.12], [1.567, 5.644, 9.727], [2.039, 4.202, 7.623], [7.746, 1.691, 7.919], [0.234, 9.709, 12.115], [6.371, 1.012, 7.463], [2.309, 0.963, 9.348], [0.568, 9.525, 5.68], [5.579, 4.572, 12.637], [5.292, 5.007, 9.483], [1.387, 5.642, 11.346], [9.56, 9.828, 8.094], [6.21, 10.283, 10.258], [1.297, 8.131, 5.182], [8.521, 6.163, 9.972], [3.824, 0.42, 9.603], [8.597, 4.931, 5.482], [8.742, 8.247, 11.71], [7.506, 2.033, 9.492], [2.316, 2.623, 11.797], [0.085, 3.268, 6.094], [6.291, 9.218, 15.74], [5.709, 6.154, 10.538], [8.351, 9.051, 7.338], [9.152, 0.88, 7.924], [5.559, 10.349, 6.715], [3.828, 2.642, 12.404], [10.354, 6.092, 11.77], [2.138, 6.81, 7.358], [1.131, 0.052, 9.849], [9.491, 9.275, 9.591], [6.345, 2.046, 11.806], [1.67, 4.139, 11.963], [9.245, 4.48, 8.066], [2.243, 1.184, 7.749], [7.773, 6.522, 7.433], [8.833, 6.664, 11.48], [3.621, 7.964, 11.846], [9.147, 3.828, 6.558], [1.614, 5.299, 5.3], [5.204, 3.213, 11.803], [8.038, 7.598, 5.097], [1.598, 0.23, 5.347], [6.657, 4.666, 8.693], [1.607, 3.85, 6.104], [4.051, 5.562, 8.616], [10.165, 6.702, 6.462], [6.602, 9.758, 5.576], [7.109, 1.057, 10.746], [1.216, 6.734, 6.023], [1.258, 9.976, 14.481], [4.927, 7.284, 12.671], [4.861, 9.703, 9.534], [2.69, 1.112, 6.179], [5.954, 6.088, 12.139], [2.502, 6.761, 11.806], [9.432, 9.615, 11.169], [4.213, 8.465, 10.396], [1.554, 10.216, 12.882], [8.066, 5.465, 8.614], [4.881, 3.66, 10.269], [8.452, 0.407, 11.403], [8.619, 6.443, 6.061], [5.19, 9.317, 7.947], [2.451, 5.576, 8.371], [8.099, 9.102, 5.727], [5.562, 3.941, 24.086], [4.092, 7.442, 25.473], [2.796, 2.195, 25.848], [4.501, 3.634, 20.851], [5.239, 9.191, 25.899], [9.35, 9.783, 16.868], [4.214, 5.791, 21.833], [8.092, 3.943, 23.896], [0.046, 5.742, 18.892], [6.678, 5.691, 24.377], [1.428, 2.194, 24.373], [1.986, 2.28, 22.215], [9.437, 2.316, 21.334], [2.331, 3.232, 15.371], [1.429, 9.193, 24.371], [8.539, 0.201, 18.425], [10.49, 2.191, 25.9], [3.06, 0.08, 18.381], [1.041, 5.646, 14.246], [2.797, 9.196, 25.846], [2.796, 5.697, 25.847], [4.092, 0.441, 25.476], [2.783, 0.372, 21.799], [3.03, 9.547, 20.125], [2.856, 4.115, 21.823], [1.41, 4.159, 20.375], [9.222, 9.83, 20.152], [7.176, 0.864, 20.025], [0.638, 9.423, 16.26], [2.842, 7.443, 23.889], [1.632, 9.026, 22.228], [5.237, 5.691, 25.899], [6.838, 3.899, 20.103], [8.046, 5.694, 25.852], [6.989, 2.136, 22.254], [0.632, 2.25, 20.023], [0.312, 3.944, 24.087], [4.653, 1.002, 21.327], [0.313, 7.444, 24.086], [10.49, 9.193, 25.899], [9.343, 7.443, 25.479], [9.85, 7.866, 14.746], [6.976, 9.48, 22.007], [5.547, 2.194, 19.965], [10.089, 7.504, 20.942], [3.219, 7.592, 21.778], [4.091, 3.94, 25.477], [8.092, 0.443, 23.894], [1.671, 5.81, 22.242], [8.048, 2.195, 25.854], [8.094, 7.442, 23.894], [0.729, 9.065, 20.258], [9.6, 5.096, 21.423], [6.679, 2.193, 24.379], [0.84, 0.45, 20.936], [2.513, 1.642, 19.428], [6.769, 5.456, 22.192], [2.842, 0.443, 23.89], [5.564, 0.443, 24.087], [9.345, 0.442, 25.477], [0.313, 0.443, 24.083], [1.427, 5.694, 24.373], [5.431, 9.623, 20.69], [5.239, 2.192, 25.903], [6.68, 9.192, 24.376], [8.3, 0.575, 21.701], [5.566, 7.442, 24.086], [9.342, 3.942, 25.48], [8.048, 9.195, 25.851], [8.028, 3.848, 21.763], [2.839, 3.943, 23.892], [10.489, 5.693, 25.901], [7.237, 1.325, 17.136], [1.918, 7.164, 20.14], [6.824, 9.044, 18.48], [7.568, 6.18, 12.424], [1.698, 1.334, 12.613], [4.65, 5.441, 19.051], [1.758, 0.791, 16.76], [5.975, 6.819, 16.965], [4.231, 9.265, 22.303], [10.217, 2.465, 15.592], [6.137, 3.24, 15.409], [2.872, 6.722, 18.07], [5.628, 5.627, 20.429], [1.264, 9.369, 18.281], [0.174, 6.51, 15.387], [1.292, 7.399, 16.496], [5.794, 8.477, 17.151], [9.875, 1.598, 18.633], [0.41, 5.926, 20.504], [5.777, 2.151, 16.617], [1.202, 2.496, 16.367], [9.635, 5.47, 16.2], [1.132, 3.433, 17.799], [8.039, 7.406, 21.681], [4.055, 8.775, 17.397], [4.574, 1.079, 16.081], [4.971, 0.418, 18.886], [4.944, 7.632, 20.472], [5.146, 3.014, 18.01], [6.993, 6.429, 19.828]]}, "structure_after_r2SCAN": {"cell_angstrom": [10.5, 10.5, 31.0], "elements": "O O O O O O O O O Si O O Si Si O Si Si Si O O O O O O O Si O O O O O Si O O O O O O O O O O Si Si Si O Si O O O Si O O O Si Si O O Si Si Si O Si O Si Si O O Si O Si Si O Hf O O O O O O O Hf Hf O O O Hf Hf O Hf O O O Hf Hf O Hf O O O Hf O O O O O O Hf O O O O Hf O O Hf O Hf Hf O O O O Hf O Hf O O O O O Hf O Hf Hf O Hf Hf O Hf O Hf O O O O O O O O O O O O O Na Tc O Tc O Tc O Tc Tc Tc O O Na O O O O O O", "tags": "100100010010101110101101110110001101111000110010000000101110111110110000222121121221112121122211111112121211212221111122122112111222221221222122111111111111111111111111111111", "positions_angstrom": [[2.225, 2.42, 10.102], [7.977, 2.748, 6.724], [0.426, 9.484, 7.306], [2.94, 9.337, 12.471], [2.584, 2.646, 5.596], [4.185, 0.449, 6.058], [9.515, 9.741, 5.12], [1.552, 5.684, 9.708], [2.039, 4.202, 7.623], [7.746, 1.691, 7.919], [0.235, 9.754, 12.13], [6.371, 1.012, 7.463], [2.498, 1.006, 9.33], [0.568, 9.525, 5.68], [5.578, 4.594, 12.606], [5.295, 5.017, 9.461], [1.386, 5.72, 11.318], [9.56, 9.828, 8.094], [6.325, 10.255, 10.25], [1.297, 8.131, 5.182], [8.534, 6.163, 9.968], [4.072, 0.618, 9.544], [8.597, 4.931, 5.482], [8.717, 8.28, 11.62], [7.517, 2.047, 9.492], [2.314, 2.713, 11.694], [0.085, 3.268, 6.094], [7.163, 9.987, 15.704], [5.699, 6.167, 10.518], [8.351, 9.051, 7.338], [9.152, 0.88, 7.924], [5.559, 10.349, 6.715], [3.814, 2.662, 12.332], [10.362, 6.154, 11.781], [2.138, 6.81, 7.358], [1.806, -0.232, 10.076], [9.729, 9.479, 9.636], [6.334, 2.055, 11.797], [1.686, 4.215, 11.917], [9.245, 4.48, 8.066], [2.243, 1.184, 7.749], [7.773, 6.522, 7.433], [8.835, 6.688, 11.463], [3.643, 8.017, 11.79], [9.147, 3.828, 6.558], [1.614, 5.299, 5.3], [5.203, 3.234, 11.769], [8.038, 7.598, 5.097], [1.598, 0.23, 5.347], [6.657, 4.666, 8.693], [1.607, 3.85, 6.104], [4.051, 5.562, 8.616], [10.165, 6.702, 6.462], [6.602, 9.758, 5.576], [7.136, 1.084, 10.75], [1.216, 6.734, 6.023], [1.463, 10.217, 14.34], [4.927, 7.316, 12.625], [4.953, 9.749, 9.519], [2.69, 1.112, 6.179], [5.952, 6.116, 12.11], [2.504, 6.836, 11.765], [9.429, 9.661, 11.209], [4.254, 8.547, 10.366], [1.626, 10.323, 12.7], [8.066, 5.465, 8.614], [4.884, 3.671, 10.244], [8.47, 0.46, 11.448], [8.619, 6.443, 6.061], [5.19, 9.317, 7.947], [2.451, 5.576, 8.371], [8.099, 9.102, 5.727], [6.491, 4.782, 23.882], [5.021, 8.283, 25.269], [3.726, 3.036, 25.644], [5.352, 4.474, 20.576], [6.168, 10.033, 25.695], [10.002, 10.287, 16.882], [5.107, 6.589, 21.659], [9.021, 4.784, 23.692], [1.016, 6.574, 18.716], [7.608, 6.533, 24.173], [2.357, 3.036, 24.169], [2.944, 3.098, 22.031], [10.317, 3.144, 21.016], [2.989, 3.724, 14.924], [2.358, 10.035, 24.167], [9.334, 0.932, 18.321], [11.419, 3.033, 25.696], [3.952, 0.874, 18.047], [1.012, 5.796, 14.526], [3.727, 10.038, 25.642], [3.725, 6.539, 25.643], [5.021, 1.283, 25.272], [3.719, 1.208, 21.598], [3.995, 10.435, 19.89], [3.728, 4.925, 21.596], [2.302, 4.939, 20.145], [10.146, 10.666, 20.042], [8.023, 1.65, 19.866], [1.278, 10.034, 16.23], [3.771, 8.285, 23.685], [2.55, 9.89, 22.012], [6.166, 6.532, 25.695], [7.723, 4.705, 19.903], [8.976, 6.536, 25.648], [7.914, 2.985, 22.07], [1.505, 3.069, 19.628], [1.241, 4.785, 23.883], [5.555, 1.859, 21.091], [1.242, 8.285, 23.882], [11.42, 10.034, 25.695], [10.272, 8.284, 25.275], [9.703, 7.915, 14.564], [7.87, 10.331, 21.826], [6.427, 3.036, 19.732], [11.025, 8.35, 20.768], [4.164, 8.419, 21.593], [5.02, 4.782, 25.273], [9.021, 1.284, 23.69], [2.552, 6.618, 22.035], [8.978, 3.036, 25.65], [9.023, 8.283, 23.69], [1.681, 9.908, 20.069], [10.509, 5.922, 21.24], [7.609, 3.035, 24.175], [1.834, 1.337, 20.61], [3.352, 2.48, 18.931], [7.683, 6.294, 21.98], [3.771, 1.285, 23.686], [6.493, 1.285, 23.883], [10.274, 1.283, 25.273], [1.242, 1.284, 23.879], [2.356, 6.536, 24.169], [6.349, 10.478, 20.465], [6.168, 3.033, 25.699], [7.609, 10.034, 24.172], [9.201, 1.425, 21.531], [6.495, 8.283, 23.882], [10.271, 4.784, 25.276], [8.977, 10.037, 25.648], [8.931, 4.691, 21.549], [3.769, 4.785, 23.688], [11.418, 6.535, 25.697], [7.98, 1.905, 16.932], [2.871, 8.013, 19.979], [7.616, 9.792, 18.488], [7.562, 6.22, 12.404], [1.648, 1.446, 12.474], [5.508, 6.333, 18.858], [2.402, 1.419, 16.444], [7.037, 7.543, 16.822], [5.14, 10.12, 22.091], [10.856, 3.04, 15.277], [6.717, 3.448, 15.076], [3.402, 7.466, 17.755], [6.507, 6.451, 20.221], [2.23, 10.042, 18.094], [0.214, 6.921, 15.493], [1.489, 7.998, 16.308], [6.711, 9.159, 17.08], [10.699, 2.307, 18.327], [1.326, 6.77, 20.345], [6.45, 2.634, 16.493], [1.864, 3.119, 16.001], [9.797, 6.078, 16.647], [1.874, 4.132, 17.399], [8.917, 8.266, 21.443], [4.974, 9.356, 17.331], [5.079, 1.598, 16.214], [5.862, 1.297, 18.642], [5.914, 8.433, 20.392], [6.075, 3.814, 17.726], [7.89, 7.208, 19.608]]}, "run_times": ["melt and quench of 2 cells with the learned potential PET-MAD, 64 runs (174 atoms): 2,402 to 5,936 s each on 4 vCPUs (AMD EPYC, Intel Xeon).", "r²SCAN relaxation, 128 runs (174 atoms): 200 to 1,229 s each on 16 vCPUs (AMD EPYC, Intel Xeon).", "HSE06 single point, 3 runs (174 atoms): 1,116 to 1,695 s each on 16 vCPUs (Intel Xeon)."]}